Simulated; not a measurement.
{"formula": "Cu2CoSnS4", "space_group": "I-42m", "property": "Mössbauer parameters", "of": {"nucleus": "119Sn"}, "method": {"name": "r²SCAN", "program": "dft", "known_error": "In our tests its isomer shifts missed 27 measured ones by 0.12 mm/s on average, and its splittings were typically a quarter off, and too large for tin(II)."}, "notes": ["The parameters are for atoms at rest. The splitting has the sign of eQVzz, for the excited nucleus's tabulated quadrupole moment Q of −132 mb (Stone, IAEA, INDC(NDS)-0833, 2021).", "The hyperfine field rests on the calculated magnetic order, leaves out its orbital and dipolar parts, and isn't given as a value. At Sb in Pd₂MnSb it was 15% too large (Phys. Rev. C 13, OSTI 7362589).", "The isomer shift is against CaSnO₃ or SnO₂, from the density at the nucleus by a straight line that is fitted to measured shifts. How well it ranks similar crystals hasn't been tested.", "Spin–orbit coupling is left out, which can move the gradients at and beside Sn. In our tests it moved some heavy elements' by next to nothing, and Bi's in Bi₂Se₃ by over half.", "The gradients are those of the magnetic state, whose order, uneven filling of the orbitals or slight distortion can give a site a gradient or an asymmetry that the structure's symmetry forbids.", "The remaining notes are on the crystal's structure and ground state.", "r²SCAN can choose the wrong magnetic order, or give one to a crystal that really has none."], "caution": "The crystal's structure or ground state is in some doubt; see the notes after the results.", "values": {"sites": {"Sn": {"isomer_shift_mm_per_s": 1.71, "quadrupole_splitting_mm_per_s": -0.14, "Vzz_1e21_V_per_m2": 1.71, "asymmetry": 0.06, "Vzz_axis": "along c", "contact_hyperfine_field_T": null}}}, "structure": {"cell": {"a": 5.381, "c": 10.713}, "sites": [["Cu", "4d", 0, 0.5, 0.25], ["Co", "2a", 0, 0, 0], ["Sn", "2b", 0, 0, 0.5], ["S", "8i", 0.237, 0.237, 0.1315]], "relaxed_in": "r²SCAN", "starting_structure": "a measured one from the Crystallography Open Database"}, "ground_state": {"method": "r²SCAN", "program": "dft", "energy_above_hull_meV_per_atom": 0, "magnetic_order": "antiferromagnetic"}, "notes_on_the_results": {"notes": ["At Sn the calculation gives a contact hyperfine field of zero.", "By Löwdin's projections, Sn's valence shell holds 1.27 s and 1.96 p electrons, of which the p orbital along the axis of Vzz holds 0.64 electrons, and the two across it 0.66 each on average. These counts move charge from anions to cations, so they compare only between sites with like neighbours, and to about 0.03 electron. So small an imbalance says little about the gradient. In a few test crystals an s electron was worth about +3.6 mm/s of shift, and a p electron −0.4.", "The remaining notes are on the crystal's structure and ground state.", "Without a U, the gap in r²SCAN of a compound with moments on an open d shell can be several times too narrow."]}, "run_times": {"this_property": ["r²SCAN single point with electric field gradients (16 atoms, 128 k-points, spin-polarised): 74 s on 16 vCPUs (AMD EPYC).", "r²SCAN single point (16 atoms, 128 k-points, spin-polarised): 83 s on 16 vCPUs (AMD EPYC).", "Together these used 42 vCPU-minutes."]}}